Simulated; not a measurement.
{"formula": "Sr4Zn3F14", "space_group": "P-62m", "property": "vacancy", "of": {"defect": "Zn vacancy", "charge": 0}, "method": {"name": "r²SCAN supercell, relaxed in a fixed cell", "program": "dft", "known_error": "In 25 pure metals the vacancy's energy was 0.3 eV from the measured one on average and up to 1.1 eV off, and five vacancies other than O's in compounds with a gap were 0.2 to 1.1 eV too low; no alloy or metallic compound was checked, and of magnetic compounds only two oxides, whose O vacancies were 0.3 and 0.9 eV too high."}, "notes": ["Only the neutral defect was calculated, though in a crystal with a gap a charged one may cost less.", "The remaining notes are on the crystal's structure and ground state.", "The gap of a halide in r²SCAN is typically 25 to 35% too narrow, by our tests."], "values": {"formation_energy_with_its_atom_put_in_its_element_eV": null, "element_as": null, "change_of_net_moment_muB": null}, "structure": {"cell": {"a": 6.763, "c": 7.115}, "sites": [["Sr", "2c", "1/3", "2/3", 0], ["Sr", "2e", 0, 0, 0.2382], ["Zn", "3g", 0.4582, 0, 0.5], ["F", "2d", "1/3", "2/3", 0.5], ["F", "3f", 0.7333, 0, 0], ["F", "3g", 0.7586, 0, 0.5], ["F", "6i", 0.3903, 0, 0.2325]], "relaxed_in": "r²SCAN", "starting_structure": "a measured one from the Crystallography Open Database"}, "ground_state": {"method": "r²SCAN", "program": "dft", "energy_above_hull_meV_per_atom": 6, "magnetic_order": "none"}, "notes_on_the_results": {"notes": ["Its energy isn't settled. The crystal itself has a lower form, into which the defect lets it relax. With the atom put back, the supercell of 126 atoms relaxes to 2 meV per atom under the crystal, or 0.29 eV in all. There F has moved furthest, by 0.40 Å, and to within 0.1 Å the space group is P-6. In a supercell of 126 atoms that repeats every 11.7 Å, the calculation gave 8.44 eV for the vacancy on Zn, against hcp Zn (space group P6_3/mmc). That is after 0.24 eV was taken off, by an estimate, for electrons or holes that crowd the bands. The vacancy is set against the supercell relaxed without it, which lies 0.29 eV under the undistorted crystal. A lone vacancy's energy in this crystal may be very different, so nothing here counts as a value. A learned potential (PET-OMat) finds the crystal itself ready to distort, as DFT does, so DFT started from the undistorted crystal. There was no general search for other minima, and one may be lower. Eight further starting structures for DFT had a new bond between two of the vacancy's anions. One of those gave the lowest form, though those anions moved apart again. Its lead over the other forms may include the crystal's own gain.", "The remaining notes are on the crystal's structure and ground state.", "The crystal's relaxation began in space group Cm with 21 atoms in the primitive cell, and ended within 0.03 Å of the higher symmetry of space group P-62m."]}, "run_times": {"this_property": ["The learned potential PET-OMat, relaxations of a supercell with a vacancy (125 atoms, 2 defect positions): 2.4 min on 16 vCPUs (AMD EPYC).", "r²SCAN relaxation in a fixed cell, 21 runs (4 k-points): from 47 s (125 atoms, 6 steps) to 3.0 min (125 atoms, 11 steps) on 16 vCPUs (AMD EPYC), summing to 38 min.", "r²SCAN single point, 30 runs: from 15 s (21 atoms, 96 k-points) to 2.6 min (125 atoms, 16 k-points) on 16 vCPUs (AMD EPYC), summing to 44 min.", "r²SCAN single point (21 atoms, 24 k-points): 13 s on 4 vCPUs (AMD EPYC).", "Together these used 23 vCPU-hours.", "Its runs, timed or not, include those on the perfect crystal, but not any shared ones behind its element's energy."]}}